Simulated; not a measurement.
{"formula": "Rb2FeSbF6", "space_group": "I4/mmm", "property": "band gap", "method": {"name": "HSE06, without phonons or spin–orbit coupling, but for the values that name the coupling", "program": "dft", "known_error": "In our tests on 44 magnetic insulators of 3d metals, HSE06 missed the measured gap, mostly an edge of absorption, by 0.7 eV on average, and was usually too wide."}, "notes": ["Whether the gap is direct is judged in the zone of the magnetic cell, which is twice as large as the crystal's primitive cell and folds its bands.", "That is with the moments along c, and is only an estimate, since a magnet's band edges may be other states in the two methods.", "The remaining notes are on the crystal's structure and ground state.", "r²SCAN+U can choose the wrong magnetic order, or give one to a crystal that really has none."], "values": {"band_gap_eV": 2.09, "gap_type": "indirect, but nearly direct", "least_direct_gap_eV": 2.1, "band_gap_with_spin_orbit_eV": 2.06, "sizes_of_the_largest_moments_within_atomic_spheres_μB": {"Fe": 3.39, "Sb": 0.16}}, "structure": {"cell": {"a": 6.085, "c": 10.063}, "sites": [["Rb", "4d", 0, 0.5, 0.25], ["Fe", "2a", 0, 0, 0], ["Sb", "2b", 0, 0, 0.5], ["F", "4e", 0, 0, 0.1939], ["F", "8h", 0.247, 0.247, 0]], "relaxed_in": "r²SCAN+U (U = 2.5 eV on Fe)", "starting_structure": "a calculated one from the Alexandria database"}, "ground_state": {"method": "r²SCAN+U", "program": "dft", "energy_above_hull_meV_per_atom": 215, "band_gap_eV": 1.48, "band_gap_with_spin_orbit_eV": 1.45, "magnetic_order": "antiferromagnetic"}, "notes_on_the_results": {"notes": ["The gap with spin–orbit coupling is HSE06's, less the 0.03 eV that the coupling takes from the gap in r²SCAN+U on this structure."]}, "run_times": {"this_property": ["HSE06 single point with band energies (20 atoms, 36 k-points, bands at 5 k-points, spin-polarised): 71 s on 16 vCPUs (Intel Xeon)."]}}